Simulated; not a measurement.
{"material": "amorphous Si₈₄Ca₁₆ oxynitride with 65% N", "family": "silicate glasses and oxynitrides", "design": {"base": "Si", "second": "Ca", "second_percent": 16, "third": null, "third_percent": 0, "fourth": null, "fourth_percent": 0, "nitrogen": 65}, "nominal_atomic_percent": {"Ca": 6.7, "N": 37.79, "O": 20.35, "Si": 35.17}, "method": "One cell of this glass, which learned potentials quenched from the melt and DFT then relaxed. One cell's values scatter about the glass's. Springs kept the hot anions from pairing. So fast a quench leaves more disorder than a real glass has, and the composition may really crystallise or unmix. VASP then calculated the cells in r²SCAN+rVV10 at one k-point, without spin. A cell counts as relaxed if no force is over 0.15 eV/Å. A learned potential proposes how the ions follow a strain or a field, and directions in which it slides are pinned. That can leave one cell's modulus a fifth too high. The moduli are Voigt's averages, an upper bound. Neighbours are counted within 1.32 times the cation's usual distance to its three nearest anions, and their means are over the cations. The mean bond length averages each kind of bond's median. The formation energy is from the elements' crystals and molecules, whose runs had their own cutoff and k-meshes, with no correction. The electrons' responses are plain r²SCAN's. The spectrum is of independent electrons on a finer mesh, with the empty bands raised by HSE06's shift. Tauc's line is fitted where α is 30,000 to 200,000 per cm, and no gap is given where it ends well below the cells' lowest transitions. The index is at 633 nm, from ε∞ in a finite field, with that spectrum's dispersion.", "check_against_measurements": {"summary": "Against measurements on dense films and bulk glasses of oxides and oxynitrides, this method's mean error, and its root-mean-square error in a change, were: density 1% low and 5% (45 cases); Young's modulus 18% low and 21% (29 cases); index 1% high and 3% (34 cases); dielectric constant κ 3% low and 37% (76 cases); Tauc gap 13% low and 23% (31 cases, and 1 with no value). Over amorphous materials of all sorts, they were 1% high and 2% for 50 bond lengths, and 1% high and 13% for 53 coordination numbers. No formation energy or thermal conductivity was compared.", "properties": {"density": {"bar": "met", "least_change_taken_as_resolved": "12%"}, "Young's modulus": {"bar": "missed, with an error in a change of 21% (23% among films), against a bar of 11% and 64% for predicting no change", "least_change_taken_as_resolved": "26%"}, "refractive index": {"bar": "missed, with an error in a change of 4.1% among films, against a bar of 3.5% and 19% for predicting no change", "least_change_taken_as_resolved": "7%"}, "dielectric constant κ": {"bar": "missed, with an error in a change of 37% (45% among films), against a bar of 15% and 90% for predicting no change", "least_change_taken_as_resolved": "57%"}, "Tauc gap": {"bar": "missed, with an error in a change of 23%, against a bar of 9% and 39% for predicting no change", "least_change_taken_as_resolved": "26%"}, "mean bond length": {"bar": "missed, with an error in a change of 2.7% among films, against a bar of 2% and 22% for predicting no change", "least_change_taken_as_resolved": "4%"}, "mean coordination number": {"bar": "missed, with an error in a change of 13% (15% among films), against a bar of 10% and 69% for predicting no change", "least_change_taken_as_resolved": "17%"}}}, "atoms_in_the_cell": {"Ca": 7, "N": 38, "O": 20, "Si": 35}, "density_g_per_cm3": 2.962, "youngs_modulus_gpa": 171.23, "mean_coordination": 4.333, "mean_bond_length_angstrom": 1.88, "formation_energy_ev_per_atom": -1.74, "bulk_modulus_gpa": 124.104, "shear_modulus_gpa": 67.411, "hse06_gap_between_levels_at_gamma_ev": 0.185, "failures": ["It gave no response to a field. Its gap in r²SCAN is under 0.25 eV, which is too narrow for a finite field."], "structure_from_the_learned_potential": {"cubic_cell_side_angstrom": 10.59, "positions_angstrom": {"Ca": [[2.542, 9.777, 2.861], [6.133, 1.108, 3.791], [2.836, 7.486, 0.719], [0.094, 10.346, 0.241], [0.875, 8.589, 5.51], [2.585, 1.629, 10.354], [0.548, 5.244, 2.678]], "N": [[3.719, 7.797, 8.739], [0.5, 1.269, 4.348], [9.08, 7.975, 4.575], [8.717, 4.635, 0.519], [7.223, 6.498, 6.072], [7.963, 7.483, 0.19], [2.607, 5.564, 6.801], [1.409, 7.756, 7.984], [4.889, 1.213, 0.229], [8.391, 1.139, 7.906], [2.118, 1.986, 6.504], [9.895, 3.107, 2.784], [9.481, 3.464, 8.442], [4.937, 6.434, 0.172], [10.435, 5.855, 9.223], [2.096, 9.538, 10.317], [9.329, 1.954, 0.098], [5.034, 8.688, 6.398], [6.399, 8.005, 8.688], [10.406, 6.353, 6.33], [9.04, 2.438, 5.616], [2.614, 10.16, 7.49], [10.352, 10.499, 6.626], [7.21, 2.477, 1.911], [8.476, 10.098, 9.695], [1.003, 3.519, 10.401], [9.214, 8.173, 8.187], [4.631, 6.254, 5.005], [2.177, 2.934, 3.432], [7.82, 5.719, 8.652], [6.775, 2.259, 9.674], [3.984, 5.034, 2.616], [0.74, 1.216, 8.885], [4.572, 0.852, 5.755], [5.635, 10.567, 8.358], [8.355, 0.092, 4.454], [9.295, 9.288, 1.781], [0.598, 3.974, 5.211]], "O": [[1.229, 6.039, 0.912], [6.537, 8.489, 4.371], [7.258, 3.748, 6.962], [6.847, 10.041, 1.166], [3.513, 7.68, 2.834], [2.821, 9.41, 4.973], [5.251, 5.354, 7.458], [0.734, 8.24, 3.199], [8.896, 5.067, 4.5], [4.174, 3.555, 5.842], [7.629, 9.434, 6.702], [9.264, 6.614, 2.341], [1.253, 1.069, 1.657], [2.544, 5.532, 9.41], [5.161, 3.836, 0.675], [1.984, 6.047, 4.358], [4.772, 9.0, 0.189], [4.247, 2.263, 8.261], [4.646, 10.488, 2.49], [6.729, 5.689, 2.013]], "Si": [[1.524, 2.515, 5.033], [8.715, 3.023, 1.365], [5.244, 5.342, 1.331], [9.07, 4.828, 9.385], [8.118, 6.117, 1.255], [2.454, 9.026, 8.793], [1.276, 0.686, 7.398], [8.511, 2.696, 7.235], [5.393, 1.368, 9.1], [0.737, 2.027, 2.802], [6.884, 5.297, 7.312], [8.139, 1.23, 9.606], [2.666, 6.589, 8.198], [5.095, 7.721, 9.77], [1.229, 5.454, 5.761], [9.635, 0.827, 5.235], [7.906, 7.392, 9.067], [9.757, 8.151, 2.876], [9.62, 3.605, 4.534], [10.477, 7.055, 8.006], [7.915, 9.186, 4.943], [1.147, 5.156, 10.166], [5.789, 7.461, 5.431], [3.822, 3.34, 3.023], [3.528, 6.358, 3.673], [4.184, 5.134, 6.253], [6.08, 2.498, 0.671], [8.853, 6.471, 5.391], [8.118, 9.184, 0.617], [6.108, 9.261, 7.577], [10.541, 2.553, 9.519], [5.241, 10.293, 1.026], [3.807, 9.952, 6.118], [8.947, 10.009, 7.869], [3.875, 2.084, 6.632]]}}, "structure_relaxed_by_dft": {"cubic_cell_side_angstrom": 10.586, "positions_angstrom": {"Ca": [[2.517, 9.788, 2.834], [6.252, 1.043, 3.706], [2.822, 7.429, 0.741], [0.081, 10.333, 0.26], [0.89, 8.572, 5.487], [2.586, 1.657, 10.364], [0.526, 5.269, 2.723]], "N": [[3.722, 7.797, 8.731], [0.498, 1.265, 4.325], [9.095, 7.969, 4.581], [8.691, 4.627, 0.511], [7.216, 6.486, 6.057], [7.952, 7.476, 0.206], [2.602, 5.538, 6.823], [1.407, 7.756, 7.984], [4.9, 1.186, 0.183], [8.408, 1.125, 7.912], [2.142, 1.94, 6.464], [9.887, 3.107, 2.769], [9.483, 3.467, 8.436], [4.967, 6.452, 0.193], [10.426, 5.86, 9.229], [2.112, 9.527, 10.325], [9.345, 1.947, 0.098], [5.024, 8.664, 6.369], [6.399, 8.092, 8.721], [10.397, 6.342, 6.336], [9.028, 2.425, 5.612], [2.619, 10.145, 7.499], [10.357, 10.491, 6.614], [7.211, 2.438, 1.887], [8.437, 10.092, 9.721], [1.029, 3.514, 10.379], [9.213, 8.189, 8.198], [4.628, 6.241, 5.002], [2.195, 2.909, 3.414], [7.805, 5.743, 8.643], [6.782, 2.264, 9.646], [3.968, 5.04, 2.607], [0.774, 1.211, 8.883], [4.638, 0.84, 5.861], [5.555, 0.069, 8.142], [8.356, 0.085, 4.439], [9.283, 9.296, 1.8], [0.609, 3.958, 5.201]], "O": [[1.208, 6.015, 0.95], [6.544, 8.476, 4.345], [7.252, 3.737, 6.966], [6.798, 9.987, 1.224], [3.518, 7.687, 2.842], [2.816, 9.506, 4.954], [5.25, 5.356, 7.466], [0.743, 8.211, 3.188], [8.909, 5.063, 4.493], [4.161, 3.558, 5.829], [7.621, 9.42, 6.681], [9.256, 6.608, 2.346], [1.26, 1.055, 1.643], [2.541, 5.575, 9.457], [5.14, 3.817, 0.702], [1.994, 6.039, 4.377], [4.696, 9.024, 0.178], [4.228, 2.315, 8.278], [4.606, 10.546, 2.494], [6.725, 5.669, 2.041]], "Si": [[1.525, 2.501, 5.009], [8.721, 3.023, 1.352], [5.248, 5.34, 1.344], [9.052, 4.836, 9.374], [8.111, 6.105, 1.259], [2.448, 9.005, 8.777], [1.272, 0.662, 7.385], [8.513, 2.687, 7.234], [5.394, 1.401, 9.067], [0.726, 2.023, 2.78], [6.884, 5.291, 7.302], [8.157, 1.231, 9.61], [2.66, 6.578, 8.204], [5.087, 7.741, 9.774], [1.225, 5.437, 5.78], [9.637, 0.82, 5.224], [7.9, 7.413, 9.078], [9.751, 8.14, 2.879], [9.612, 3.591, 4.528], [10.462, 7.051, 8.006], [7.924, 9.172, 4.933], [1.13, 5.158, 10.178], [5.801, 7.438, 5.404], [3.823, 3.35, 3.017], [3.522, 6.358, 3.681], [4.181, 5.142, 6.262], [6.083, 2.491, 0.648], [8.853, 6.46, 5.392], [8.093, 9.175, 0.648], [6.112, 9.255, 7.525], [10.546, 2.556, 9.51], [5.207, 10.288, 1.036], [3.796, 9.917, 6.154], [8.953, 10.001, 7.868], [3.861, 2.127, 6.664]]}}, "run_times": ["melt and quench on the learned potential PET-MAD-S 1.6 (with VASP's single points, to correct its pressure), 6 runs (96 to 101 atoms): 4,132 to 4,890 s each on 4 vCPUs (Intel Xeon).", "r²SCAN+rVV10 relaxation in VASP, 6 runs (96 to 101 atoms): 315 to 1,695 s each on 16 vCPUs (AMD EPYC).", "r²SCAN response to a field in VASP, 3 runs (100 to 101 atoms): 1,265 to 1,486 s each on 16 vCPUs (AMD EPYC).", "r²SCAN+rVV10 force constants in VASP, 3 runs (100 to 101 atoms): 364 to 592 s each on 16 vCPUs (AMD EPYC, Intel Xeon).", "r²SCAN+rVV10 elastic constants in VASP, 6 runs (96 to 101 atoms): 607 to 1,612 s each on 16 vCPUs (AMD EPYC, Intel Xeon).", "HSE06 levels in VASP, 4 runs (100 to 101 atoms): 147 to 1,375 s each on 16 vCPUs (AMD EPYC).", "r²SCAN optical spectrum in VASP, 4 runs (100 to 101 atoms): 318 to 1,792 s each on 16 vCPUs (AMD EPYC, Intel Xeon).", "r²SCAN response to a field in VASP, with no result: 125 s on 16 vCPUs (Intel Xeon)."]}